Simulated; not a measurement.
{"formula": "Tm2O2(CN2)", "space_group": "P-3m1", "property": "large polarons", "method": {"name": "r²SCAN, by Fröhlich's model and Feynman's solution of it, from the band masses, the Born charges and the vibrations at Γ", "program": "our DFT code", "known_error": "In our tests on six simple semiconductors and halides, the electrons' coupling lay within 20% of the value that follows from measurements in five (listed by Devreese, arXiv:cond-mat/0004497) and was half of it in CuCl (whose measured phonon we took from memory), and holes, edges of d or f bands and compounds of Pb, Bi or Po weren't tested; none of those tests used our PAW files with 4f in the core."}, "notes": ["With 4f held in the core, the band edges are those of the other electrons, and the real crystal may have a 4f level between them.", "Masses are in electron masses, at the polar phonons' energy from each band edge, and α is the Fröhlich coupling. The model leaves out short-range forces, which can trap a carrier whatever its α.", "Here k is in the reciprocal vectors of the cell that is given.", "The remaining notes are on the crystal's structure and ground state.", "Tm is calculated as trivalent, with its 4f electrons held in the core, so their moment and levels are left out. Its PAW file is pslibrary's, regenerated with an added f projector that was set by agreement with VASP.", "Tm's empty 4f level may really lie below the conduction band, and narrow the gap.", "The gap in r²SCAN is usually too narrow, unless a real 4f level lies inside it."], "structure": {"cell": {"a": 3.628, "c": 8.085}, "sites": [["Tm", "2d", "1/3", "2/3", 0.3242], ["C", "1a", 0, 0, 0], ["O", "2d", "1/3", "2/3", 0.6024], ["N", "2c", 0, 0, 0.1517]], "relaxed_in": "r²SCAN", "starting_structure": "a calculated one from the Materials Project"}, "values": {"electron_frohlich_coupling": 2.13, "electron_polaron_binding_meV": 139, "electron_polaron_mass_m_e": 1.1, "hole_frohlich_coupling": 5.63, "hole_polaron_binding_meV": null, "hole_polaron_mass_m_e": null, "mean_longitudinal_polar_phonon_meV": 63}, "ground_state": {"method": "r²SCAN", "program": "our DFT code", "energy_above_hull_meV_per_atom": 0, "magnetic_order_without_4f_moments": "none"}, "notes_on_the_results": {"notes": ["ε∞ is 3.79 and ε₀ is 10.7, and 1/ε∞ − 1/ε₀, as a mean over directions, is 0.173. The longitudinal polar modes that screen most lie between 31 and 83 meV.", "Electrons, at Γ: the conductivity mass is 0.69, and α uses ⟨√m⟩² = 0.68. Summed over the polar modes, α is 2.13, and with a mean phonon of 63 meV the length √(ħ/2mω) is 9.4 Å. The polaron is bound by 139 meV, and its mass is 1.1.", "Holes, at a point near k = (0.05, 0, 0.1): the conductivity mass is 3.1, and α uses ⟨√m⟩² = 4.8. Summed over the polar modes, α is 5.63, and with a mean phonon of 64 meV the length √(ħ/2mω) is 3.5 Å. The polaron is bound by 396 meV, and its mass is 21. With the band's anisotropy, the coupling adds to the polaron's mass, to first order, as α = 6.40 would in a round band. By direction and band, the masses run from about 1.9 to 19 or more, so one mass stands for them only roughly. The polaron's binding and mass count as no value, since so strongly coupled a carrier may well trap itself and hop, which a large polaron's model doesn't describe.", "Each band within 0.12 eV of an edge is calculated out to 0.4 Å⁻¹ from it, and interpolated smoothly between the calculated directions. The conductivity mass is from the carriers' mean squared speed in those bands, by Boltzmann's weights. Their kT is set to two fifths of the phonons' energy, so that a parabolic band's current would be carried at that energy.", "For the coupling and the range of masses, a band is taken as a parabola in each direction, which understates α and the polaron's mass where it flattens further out. Where it doesn't reach the phonons' energy, the parabola is fitted where it comes nearest to that, and is rough. In the coupling, a split-off band counts by its Boltzmann factor at 300 K, or is left out if it's over 0.04 eV away and flat in some direction. A polaron's mass is the conductivity mass times the factor that Feynman's whole solution gives for the ellipsoid that best fits its band.", "The remaining notes are on the crystal's structure and ground state.", "An estimate puts this formula's other structure higher. It rests on a stored DFT result in VASP's r²SCAN, shifted by a fit to the scale of our DFT code's r²SCAN. Only the shift depends on a structure that a learned potential relaxed."]}, "run_times": {"this_property": ["Our DFT code, r²SCAN DFPT Γ-point phonons, permittivity and Born charges with their ground state (7 atoms, 144 k-points, 192-point k-mesh for the field's response in a reduced basis, 896-point k-mesh for the sum of the electric susceptibility): 65 s on 16 vCPUs (AMD EPYC).", "Our DFT code, r²SCAN single point with band energies, 3 runs (7 atoms, 144 k-points): from 5 s (bands at 56 k-points) to 9 s (bands at 197 k-points) on 4 vCPUs (AMD EPYC), summing to 20 s.", "Together these used 19 vCPU-minutes."]}}